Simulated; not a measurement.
{"formula": "Rb4RhSbBr12", "space_group": "P4/mmm", "property": "relaxed structure and formation energy", "method": {"name": "r²SCAN+rVV10", "program": "dft"}, "notes": ["A learned potential took the relaxation's first steps, and DFT finished it. No distortion of lower symmetry was looked for, except any that an order of spins or orbitals brings, so the crystal may be unstable against one.", "The values with spin–orbit coupling rest on a further run, with no atom moved and the spins started along c. All the others leave it out.", "The hull is built from a list of measured and predicted phases of these elements, in the same method. Most of those were relaxed by a learned potential and then loosely by DFT, which in a few left the potential's cell as it was.", "In our tests the cohesive energies of 22 transition metals missed by 0.4 eV per atom on average, and a compound carries its elements' errors in proportion.", "The states at the Fermi level are averaged over about 0.1 eV.", "A label such as Br1 counts that element's sites, in the structure's order.", "The formation energy is relative to bcc Rb, fcc Rh, rhombohedral Sb and solid Br₂.", "Our list of phases has no other structure of this formula, so none was compared.", "Without a U, r²SCAN+rVV10 can turn an insulating oxide or halide with moments into a metal.", "r²SCAN+rVV10 can give a metal moments that are too large, or that the real one lacks, and can choose the wrong order."], "caution": "Some of these results are doubtful; see the notes after them.", "values": {"formation_energy_eV_per_atom": -1.228, "energy_above_hull_meV_per_atom": 0, "cohesive_energy_eV_per_atom": 2.88, "band_gap_eV": 0.0, "states_at_fermi_level_per_eV_per_atom": 0.2, "unenhanced_sommerfeld_coefficient_mJ_per_K2_per_mol_of_atoms": 0.47, "density_g_per_cm3": 4.46, "volume_Å3_per_atom": 31.54, "magnetic_order": "ferromagnetic", "kind_of_order_is_decided_in_this_method": false, "net_moment_μB_per_formula_unit": 0.12, "formation_energy_with_spin_orbit_eV_per_atom": -1.225, "band_gap_with_spin_orbit_eV": 0.0, "states_at_fermi_level_with_spin_orbit_per_eV_per_atom": 0.29, "dimensions_of_bonding": 3, "is_polar": false, "nearest_neighbours_Å": {"Rh–Br": 2.5, "Sb–Br": 2.59, "Rb–Br": 3.53}, "neighbours": {"Rb": "12 Br (4 at 3.53, 4 at 3.69 and 4 at 3.86 Å) [RbBr₁₂ cuboctahedron]", "Rh": "6 Br at 2.50 Å [RhBr₆ octahedron]", "Sb": "6 Br (4 at 2.59 and 2 at 2.60 Å) [SbBr₆ octahedron]", "Br1 and Br3": "1 Rh at 2.50 Å and 4 Rb at 3.53 to 3.69 Å", "Br2 and Br4": "1 Sb at 2.59 to 2.60 Å and 4 Rb at 3.69 to 3.86 Å"}, "lowest_mixture_of_other_formulas": [{"formula": "Rb2SbBr6", "space_group": "Fm-3m", "share_of_atoms": 0.5, "formation_energy_eV_per_atom": -1.263, "structure_is_from": "the Materials Project"}, {"formula": "Rb3Rh2Br9", "space_group": "P6_3/mmc", "share_of_atoms": 0.389, "formation_energy_eV_per_atom": -1.204, "structure_is_by_analogy": true}, {"formula": "RbBr3", "space_group": "Pnma", "share_of_atoms": 0.111, "formation_energy_eV_per_atom": -1.063, "structure_is_by_analogy": true}], "energy_above_that_mixture_meV_per_atom": -9}, "structure": {"cell": {"a": 7.373, "c": 10.443}, "sites": [["Rb", "4i", 0, 0.5, 0.2281], ["Rh", "1a", 0, 0, 0], ["Sb", "1d", 0.5, 0.5, 0.5], ["Br", "2g", 0, 0, 0.2395], ["Br", "2h", 0.5, 0.5, 0.2512], ["Br", "4j", 0.2394, 0.2394, 0], ["Br", "4k", 0.2512, 0.2512, 0.5]], "relaxed_in": "r²SCAN+rVV10", "before_relaxation": {"source": "a guess, made by putting other elements into another crystal's structure, and relaxing or resizing it with learned potentials", "space_group": "P4/mmm", "cell": {"a": 7.42, "c": 10.772}, "sites": [["Rb", "4i", 0, 0.5, 0.2218], ["Rh", "1a", 0, 0, 0], ["Sb", "1d", 0.5, 0.5, 0.5], ["Br", "2g", 0, 0, 0.233], ["Br", "2h", 0.5, 0.5, 0.2586], ["Br", "4j", 0.2387, 0.2387, 0], ["Br", "4k", 0.2537, 0.2537, 0.5]]}}, "notes_on_the_results": {"notes": ["Its moments are too faint for the states to be ranked, so the kind of order isn't decided.", "The relaxed crystal is itself among the listed phases, one built by analogy with a form of Rb₄RhSbCl₁₂.", "Its Fermi level lies about 0.6 eV below a gap of about 1.1 eV, with 2 holes between them for every 18 atoms."], "on_the_method": {"known_error": "On compounds with a large volume per atom in our tests, it missed measured formation enthalpies by 0.06 eV per atom and volumes by 1.7% on average. Its competing phases and elements may have used any of our builds. Put on one zero, their energies agreed within 0.13 meV per atom in nine of ten, but about one magnetic run in fifty ended in another state."}}, "run_times": {"relaxation_and_ground_state": ["The learned potential PET-MAD, first guess at the structure, which DFT may not use (18 atoms): 15 s on 4 vCPUs (AMD EPYC).", "r²SCAN+rVV10 single point, 6 runs (18 atoms): from 17 s (36 k-points, light settings) to 57 s (36 k-points, spin-polarised, light settings) on 4 vCPUs (Intel Xeon), summing to 3.7 min.", "r²SCAN+rVV10 single point, 4 runs (spin-polarised): from 10 s (36 atoms, 18 k-points, light settings) to 31 s (36 atoms, 16 k-points, light settings) on 16 vCPUs, summing to 82 s.", "r²SCAN+rVV10 relaxation (18 atoms, 64 k-points, spin-polarised, 5 steps): 17 s on 16 vCPUs (AMD EPYC).", "r²SCAN+rVV10 single point with band energies (18 atoms, 392 k-points, bands at 66 k-points, spin-polarised): 63 s on 16 vCPUs (Intel Xeon).", "r²SCAN+rVV10 single point with density of states, 2 runs (18 atoms, 32 k-points, 256-point k-mesh for the density of states, spin-polarised): 12 to 26 s each on 16 vCPUs.", "r²SCAN+rVV10+SOC single point with density of states (18 atoms, 32 k-points, 256-point k-mesh for the density of states): 1.9 min on 16 vCPUs (Intel Xeon).", "Together these used 99 vCPU-minutes."]}}